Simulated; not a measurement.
{"formula": "RbCu3O2", "space_group": "P-3m1", "property": "electric field gradients and quadrupole couplings", "method": {"name": "r²SCAN", "program": "dft", "known_error": "In our tests on 74 crystals, 83 quadrupole couplings of various elements lay typically 10% from the measured ones, and within 25% four times in five, though small ones can be far off."}, "notes": ["The gradients are for atoms at rest. Vzz is the tensor's principal value of largest size. A coupling is the size of eQVzz/h, for the isotope's tabulated quadrupole moment Q (Stone, IAEA, INDC(NDS)-0833, 2021).", "The remaining notes are on the crystal's structure and ground state.", "r²SCAN binds monovalent Cu in oxides too weakly against divalent Cu and the metal, by about 0.1 eV for each Cu atom in our test against measurement. So it makes Cu₂O unstable against CuO and Cu, though the real one is stable.", "r²SCAN puts Cu's and Ag's filled d levels too high, so such a compound's gap is typically 0.8 to 1.5 eV too narrow, and can close."], "structure": {"cell": {"a": 5.062, "c": 5.26}, "sites": [["Rb", "1a", 0, 0, 0], ["Cu", "3f", 0.5, 0, 0.5], ["O", "2d", "1/3", "2/3", 0.289]], "relaxed_in": "r²SCAN", "starting_structure": "a calculated one, made by putting other elements into a structure from the Materials Project or the Crystallography Open Database and relaxing it with the learned potential PET-OMat"}, "values": {"sites": {"Rb": {"Vzz_1e21_V_per_m2": 0.81, "asymmetry": 0.0, "isotope": "87Rb", "quadrupole_coupling_size_MHz": 2.63, "highest_NQR_line_MHz": 1.31}, "Cu": {"Vzz_1e21_V_per_m2": -7.13, "asymmetry": 0.1, "Vzz_axis": "towards a neighbouring O", "isotope": "63Cu", "quadrupole_coupling_size_MHz": 37.9, "highest_NQR_line_MHz": 19.0}, "O": {"Vzz_1e21_V_per_m2": 0.98, "asymmetry": 0.0, "isotope": "17O", "quadrupole_coupling_size_MHz": 0.61, "highest_NQR_line_MHz": 0.183}}}, "ground_state": {"method": "r²SCAN", "program": "dft", "energy_above_hull_meV_per_atom": 11, "magnetic_order": "none"}, "notes_on_the_results": {"notes": ["Among the atoms of Cu, Vzz lies along 3 different directions.", "By Löwdin's projections, Cu's d orbitals hold 9.65 electrons, and dxy + dx²−y² − (dxz + dyz)/2 − dz² is +0.31, with z along the axis of Vzz. These counts move charge from anions to cations, so they compare only between sites with like neighbours, and to about 0.03 electron. A positive imbalance makes Vzz more positive, but uneven p orbitals, which aren't counted, often outweigh it."]}, "run_times": {"this_property": ["r²SCAN single point with electric field gradients (6 atoms, 448 k-points): 11 s on 4 vCPUs (Intel Xeon).", "r²SCAN single point (6 atoms, 448 k-points): 7 s on 4 vCPUs (AMD EPYC).", "Together these used 72 vCPU-seconds."]}}